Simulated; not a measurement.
{"formula": "HgSb4S8", "space_group": "C2/c", "property": "orbital make-up of the electronic states", "method": {"name": "r²SCAN+rVV10, with Löwdin's projections of the states", "program": "our DFT code", "known_error": "In our tests on 61 crystals, our DFT code and VASP agreed within 0.05 eV on a centre and 1 point on a share nine times in ten, but another choice of orbitals often changes a share by 10 to 60% of itself, and typically moves a centre by 0.1 eV, or by 0.3 for an early metal's d and 0.7 for a metal's p."}, "notes": ["Our DFT code projects the states on free atoms' orbitals, made orthogonal by Löwdin's method, and our own script averages over energy, so counts and shares are approximate.", "A shell's centre is the mean energy of the middle 80% of its filled states, over all its element's atoms, and its marks are the means around their 10% and 90% points. Its count includes its share of the bonds, so a formally empty shell has one too.", "Energies are from the valence-band top, and states are counted down to −17 eV. A shell may have gaps between its marks, so its centre is a mean and needn't be a level. Weight in a distant band can pull a mark far out, and the centre too.", "The shares of the highest filled and the lowest empty state are means over any states that are degenerate with them. Those within 0.3 eV can differ, since a flatter band nearby can outweigh that state.", "The rest of the states lies in shells that aren't named, such as most elements' outer s, or in no orbital, as between the atoms. Most metals' empty p shells aren't projected on, so their neighbours' counts and shares take in part of that weight.", "These states are calculated without spin–orbit coupling, which would split Hg 5d and Sb 5p.", "The remaining notes are on the crystal's structure and ground state.", "The gap in r²SCAN+rVV10 is typically 20 to 30% too narrow, by our tests."], "values": {"filled_shells": {"Hg 5d": {"electrons_per_atom": 9.9, "centre_eV": -6.92, "lower_mark_eV": -7.5, "upper_mark_eV": -6.0}, "Sb 5s": {"electrons_per_atom": 1.9, "centre_eV": -8.13, "lower_mark_eV": -13.2, "upper_mark_eV": -1.2}, "Sb 5p": {"electrons_per_atom": 2.4, "centre_eV": null, "lower_mark_eV": null, "upper_mark_eV": -1.6}, "S 3p": {"electrons_per_atom": 4.6, "centre_eV": -2.94, "lower_mark_eV": -6.6, "upper_mark_eV": -0.8}}, "shares_within_0.3_eV_of_the_valence_band_top_percent": {"S 3p": 78, "Sb 5s": 13, "Sb 5p": 6, "the rest": 3}, "shares_within_0.3_eV_of_the_conduction_band_bottom_percent": {"Sb 5p": 52, "S 3p": 26, "Sb 5s": 3, "the rest": 18}, "shares_of_the_highest_filled_state_percent": {"S 3p": 84, "Sb 5s": 9, "Sb 5p": 5, "the rest": 1}, "shares_of_the_lowest_empty_state_percent": {"Sb 5p": 52, "S 3p": 24, "Sb 5s": 3, "the rest": 20}}, "structure": {"cell": {"a": 21.714, "b": 3.926, "c": 30.305, "beta": 104.1}, "sites": [["Hg", "4a", 0, 0, 0], ["Hg", "4e", 0, 0.5022, 0.25], ["Sb", "8f", 0.0745, 0.0202, 0.8693], ["Sb", "8f", 0.0746, 0.4828, 0.1193], ["Sb", "8f", 0.2142, 0.4727, 0.0423], ["Sb", "8f", 0.2142, 0.0449, 0.7921], ["S", "8f", 0.0387, 0.0023, 0.672], ["S", "8f", 0.0387, 0.4982, 0.4221], ["S", "8f", 0.0924, -0.0022, 0.5596], ["S", "8f", 0.0923, 0.4999, 0.3096], ["S", "8f", 0.1822, 0.4846, 0.2286], ["S", "8f", 0.1823, 0.0059, 0.9787], ["S", "8f", 0.2225, 0.0103, 0.6486], ["S", "8f", 0.2224, 0.4933, 0.8986]], "relaxed_in": "r²SCAN+rVV10", "starting_structure": "a measured one from the Crystallography Open Database"}, "ground_state": {"method": "r²SCAN+rVV10", "program": "our DFT code", "energy_above_hull_meV_per_atom": 0, "magnetic_order": "none"}, "notes_on_the_results": {"notes": ["Part of Sb 5p lies far down, among the s bands, which pull its lower mark down to −12.5 eV, and can pull its centre too, which comes out at −4.55 eV, so neither is given as a value."]}, "run_times": {"this_property": ["Our DFT code, r²SCAN+rVV10 single point with density of states (52 atoms, 7×7×7 k-mesh, 15×15×15 k-mesh for the density of states): 34 min on 32 vCPUs (AMD EPYC)."]}}